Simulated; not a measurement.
{"formula": "Er2Mo2C3", "space_group": "C2/m", "property": "orbital make-up of the electronic states", "method": {"name": "r²SCAN, with Löwdin's projections of the states", "program": "our DFT code", "known_error": "In our tests on 61 crystals, our DFT code and VASP agreed within 0.05 eV on a centre and 1 point on a share nine times in ten, but another choice of orbitals often changes a share by 10 to 60% of itself, and typically moves a centre by 0.1 eV, or by 0.3 for an early metal's d and 0.7 for a metal's p."}, "notes": ["Our DFT code projects the states on free atoms' orbitals, made orthogonal by Löwdin's method, and our own script averages over energy, so counts and shares are approximate.", "A shell's centre is the mean energy of the middle 80% of its filled states, over all its element's atoms, and its marks are the means around their 10% and 90% points. Its count includes its share of the bonds, so a formally empty shell has one too.", "Energies are from the Fermi level, and states are counted down to −17 eV. A shell may have gaps between its marks, so its centre is a mean and needn't be a level. Weight in a distant band can pull a mark far out, and the centre too.", "Densities of states are of both spins, and are converged to about 5%, except beside narrow peaks and in dips. Those at the Fermi level are averaged over about 0.1 eV, so beside a steep edge they take in its tail.", "The rest of the states lies in shells that aren't named, such as most elements' outer s, or in no orbital, as between the atoms. Most metals' empty p shells aren't projected on, so their neighbours' counts and shares take in part of that weight.", "The d shell of Er is wide enough to take in part of the neighbours' states, so its weight in the filled states and at the Fermi level can be too high.", "The remaining notes are on the crystal's structure and ground state.", "Er is calculated as trivalent, with its 4f electrons held in the core, so their moment and levels are left out. Its PAW file is pslibrary's, regenerated with an added f projector that was set by agreement with VASP."], "caution": "The crystal's structure or ground state is in some doubt; see the notes after the results.", "values": {"filled_shells": {"Er 5d": {"electrons_per_atom": 2.0, "centre_eV": null, "lower_mark_eV": null, "upper_mark_eV": -0.6}, "Mo 4d": {"electrons_per_atom": 5.0, "centre_eV": -3.14, "lower_mark_eV": null, "upper_mark_eV": -0.7}, "C 2p": {"electrons_per_atom": 3.2, "centre_eV": -3.52, "lower_mark_eV": -5.2, "upper_mark_eV": -1.8}}, "states_at_the_fermi_level_per_eV_per_atom": 0.22, "mean_states_per_eV_per_atom_in_ranges_from_the_fermi_level": {"−1.5 to 0 eV": 0.49, "−0.3 to 0 eV": 0.22, "0 to 0.3 eV": 0.37, "0 to 1.5 eV": 0.4}, "shares_at_the_fermi_level_percent": {"Mo 4d": 50, "Er 5d": 26, "C 2p": 17, "the rest": 7}, "states_at_the_fermi_level_per_eV_per_atom_of_its_element": {"Er 5d": 0.19, "Mo 4d": 0.38, "C 2p": 0.085}}, "structure": {"cell": {"a": 11.602, "b": 3.315, "c": 5.666, "beta": 111.92}, "sites": [["Er", "4i", 0.3894, 0, 0.1738], ["Mo", "4i", 0.1566, 0, 0.3265], ["C", "2a", 0, 0, 0], ["C", "4i", 0.2481, 0, 0.735]], "relaxed_in": "r²SCAN", "starting_structure": "a measured one from the Crystallography Open Database"}, "ground_state": {"method": "r²SCAN", "program": "our DFT code", "energy_above_hull_meV_per_atom": 0, "magnetic_order_without_4f_moments": "none"}, "notes_on_the_results": {"notes": ["Part of Er 5d lies far down, among the s bands, which pull its lower mark down to −9.7 eV, and can pull its centre too, which comes out at −3.10 eV, so neither is given as a value.", "Part of Mo 4d lies far down, among the s bands, which pull its lower mark down to −7.6 eV, so that isn't given as a value.", "Within 1.5 eV of the Fermi level the density of states, per eV and atom and averaged over about 0.1 eV, is highest (0.64) at −0.65 eV. It stays above half of that from −1.68 to −0.33 eV, which reaches beyond those 1.5 eV. Within 1.5 eV of the Fermi level it is lowest (0.21) at −0.05 eV.", "The remaining notes are on the crystal's structure and ground state.", "Learned potentials relaxed some other structures of this formula and put them higher, and DFT didn't calculate them, so one may still be lower."]}, "run_times": {"this_property": ["Our DFT code, r²SCAN single point with density of states (7 atoms, 847 k-points, 5,733-point k-mesh for the density of states): 30 s on 16 vCPUs (AMD EPYC)."]}}